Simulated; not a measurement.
{"fragment": "cyclo[CCH2CHCHCHCH2CH2CH]", "formula": "C8H10", "face": "IrSi(011)", "about": "Part of a network of reactions for the thermal atomic layer deposition of IrSi on itself. The slab was cut from the crystal at rev-vdW-DF2's lattice (a = 5.556, b = 3.295, c = 6.265 Å), and is 7.4 Å thick, with its lowest 50% of atoms held and Si outermost. In rev-vdW-DF2 it had the lowest surface energy, by only 1 to 3%, of 38 endings of 9 low-index faces that aren't polar, each in its smallest cell, at chemical potentials midway between those of the film's equilibria with its two neighbouring solids. In rev-vdW-DF2's tests of this slab with Cl, CO and an adatom, a finer k-mesh than the energies' moved an energy of adsorption by up to 0.03 eV (1.6%), and more held layers by 0.07 eV (4.1%), where the percentages are of those energies' mean size.", "method": "Plane-wave PAW DFT. rev-vdW-DF2 made the structures and vibrations, from starts that learned potentials proposed, and r²SCAN+rVV10, optB88-vdW and RPBE are single points on those structures. optB88-vdW is close kin to rev-vdW-DF2, so their agreement shows little, and RPBE has no dispersion, so it binds large fragments too weakly. A star marks what is adsorbed. Each fragment is alone in its cell on a clean face, where a film that grows is crowded and rough. Energies are electronic, with no zero-point energy unless they say so. The slab is Ir48Si48, with its lowest 48 atoms held, in a cell of 1.57 nm² by 25 Å, with a dipole correction. Its k-mesh is 2×2 shifted for structures and 2×2 shifted for energies, which are extrapolated from a Gaussian smearing of 0.2 eV. Each energy had a search for lower electronic states. rev-vdW-DF2's also tested for a magnet, and the other methods have spin only where it found one. Free molecules and solids were relaxed in rev-vdW-DF2 too, in cells and meshes of their own, and each method has one cutoff for them and the slab. Atoms count as bonded within 1.22 times the sum of their covalent radii plus 0.1 Å, and hollows of different stacking aren't told apart. Wavenumbers are with the slab held still, so by the reduced mass the stretch of a bond to one of its atoms is too low, by up to about half where that atom is much the lighter.", "search": "The learned potential PET-MAD relaxed 112 starts, which were made by docking it at random sites. It then tried 96 changes to the lowest. Another learned potential relaxed 144 more starts. DFT relaxed 5 of the proposed structures.", "known_errors": ["Against 9 binding energies of H, O and small molecules on Ru, Rh and Ir, derived from measurements, the mean absolute error was 0.33 eV (29% of the mean size) in rev-vdW-DF2, 0.49 (43%) in r²SCAN+rVV10, 0.33 (29%) in optB88-vdW and 0.29 (25%) in RPBE. In rev-vdW-DF2, all of them were too strong. RPBE's error is mostly that of NH₃ and two alkanes, which it binds too weakly or not at all. In rev-vdW-DF2, 7 differences between them of over 0.2 eV (0.61 on average) were 25% off, and 100% had the right sign. So rev-vdW-DF2 missed our pass mark (0.2 eV and 25%, with differences under 50% off and 85% right in sign). Trends between faces are barely tested. No measured case had a halogen, a precursor or a large ligand, or was on Mo or a compound.", "A random 75 early fragments were searched again, about three times as hard and from another seed. In rev-vdW-DF2 that found a state over 0.1 eV lower (3% of a mean formation energy) in 6 of them, by at most 0.8 eV. The larger ones among them had had about 50 to 65 starts on PET-MAD, where later ones have 112."], "first_starts_that_became_something_else_on_PET-MAD": {"[CH]1[CH][CH]2[CH2][C]2[CH][CH2][CH2]1*": 6, "cyclo[CCH2CCHCH2CH2CHCH]* + H*": 1, "[C]1[CH][CH2][CH2][CH][C]2[CH2][CH]12* + H*": 1, "cyclo[CCHCH2CH2CHCHCHCH]* + H*": 1, "others": 4}, "formation_energy_eV": {"reaction": "8 CH4(g) → cyclo[CCH2CHCHCHCH2CH2CH]* + 11 H2(g)", "rev-vdW-DF2": 7.52, "r²SCAN+rVV10": 8.33, "optB88-vdW": 7.49, "RPBE": 10.08, "range": "2.59 eV, 31% of their mean size (0.84 eV without RPBE)", "signs": "agree"}, "in_rev-vdW-DF2": {"bonded": "C to 1 Si (×2); C to 1 Ir", "bonds_to_the_slab_Å": {"C1–Si(s)": [1.87], "C10–Si(s)": [1.93], "C12–Ir(s)": [2.49]}, "own_bonds_Å": {"C1–C2": 1.34, "C2–C4": 1.49, "C4–C7": 1.55, "C7–C10": 1.55, "C10–C12": 1.52, "C12–C14": 1.39, "C1–C16": 1.5, "C14–C16": 1.51}, "bader_charge_e": -1.18, "bader_charges_e": {"C1": -0.69, "C2": -0.04, "C4": 0.06, "C7": 0.06, "C10": -0.59, "C12": -0.09, "C14": -0.07, "C16": 0.05}, "work_function_eV": {"clean": 4.95, "with_it": 4.49}, "d_band_centre_of_the_bonded_atoms_when_clean_eV": -2.14, "largest_move_of_a_slab_atom_Å": 0.24, "poses_and_their_eV_above_it_on_the_structures_mesh": [["C to 1 Si (×2); C to 1 Ir", 0.0], ["C to 1 Si (×2)", 0.04], ["C to 1 Ir and 1 Si; C to 1 Ir; C to 1 Si", 0.04], ["C to 1 Ir and 1 Si; C to 1 Si (×2)", 0.13]], "structure_Å": "C1 0.00 0.00 2.03; C2 1.17 0.36 2.58; H3 2.11 0.11 2.07; C4 1.27 1.32 3.73; H5 2.15 1.11 4.36; H6 0.39 1.24 4.38; C7 1.39 2.77 3.21; H8 2.44 2.95 2.91; H9 1.21 3.44 4.07; C10 0.51 3.25 2.03; H11 0.52 4.36 2.10; C12 -0.94 2.90 1.76; H13 -1.53 3.78 1.50; C14 -1.71 1.75 1.88; H15 -2.79 1.90 1.71; C16 -1.33 0.46 2.56; H17 -1.32 0.61 3.65; H18 -2.11 -0.29 2.35; Si(s) -0.16 -0.32 0.19; Si(s) 1.12 3.04 0.21; Ir(s) -0.99 1.91 -0.52"}, "run_times": ["a search for a fragment's poses with the learned potential PET-MAD (114 atoms): 865 s on 16 vCPUs (Intel Xeon).", "relaxations with a learned potential, and not DFT (114 atoms): 17 s on one shared H100.", "rev-vdW-DF2 relaxation of a slab, 6 runs (96 to 114 atoms): 55 to 1,119 s each on 16 vCPUs (AMD EPYC, Intel Xeon).", "rev-vdW-DF2 single point on a slab, with a search for lower electronic states, 4 runs (96 to 114 atoms): 29 to 1,175 s each on 16 vCPUs (AMD EPYC, Intel Xeon).", "r²SCAN+rVV10 single point on a slab, with a search for lower electronic states, 2 runs (96 to 114 atoms): 116 to 487 s each on 16 vCPUs (AMD EPYC, Intel Xeon).", "optB88-vdW single point on a slab, with a search for lower electronic states, 2 runs (96 to 114 atoms): 31 to 42 s each on 16 vCPUs (AMD EPYC).", "RPBE single point on a slab, with a search for lower electronic states, 2 runs (96 to 114 atoms): 21 to 24 s each on 16 vCPUs (AMD EPYC).", "rev-vdW-DF2 force constants of an adsorbate by finite differences in the DFT code, 3 runs (114 atoms): 717 to 1,132 s each on 16 vCPUs (AMD EPYC)."]}